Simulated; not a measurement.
{"formula": "BaLaCuCoO5", "space_group": "P4mm", "property": "magnetic ordering temperature, exchange couplings and magnons", "method": {"name": "r²SCAN linear response, with a classical Monte Carlo", "program": "The DFT code and UppASD 6.0.2", "known_error": "On insulators it came within a fifth of the measured ordering temperature for 10 of 16 in our first test, but within a quarter for only 3 of 11 in a second, where it gave 0.5 to 5 times the measured one."}, "notes": ["The spins are turned slightly, with all the electrons free to relax, and the energy is mapped on E = −Σ J e·e over pairs of unit vectors, so a positive J favours parallel spins.", "The response is on a k-mesh of 147 points, with 192 empty bands and a smearing of 0.05 eV.", "The response leaves out the U with which the crystal was relaxed.", "The Curie–Weiss temperature is much rougher than an ordering temperature, and can have the wrong sign where couplings compete.", "A coupling's neighbours are the number of such pairs that an atom of its first site has, on average.", "On Cu, r²SCAN's magnons are probably too high, as Sr₂CuO₂Cl₂'s are by over half.", "An element's sites are numbered as they come in the structure.", "The remaining notes are on the crystal's structure and ground state.", "In our tests on ten oxides and oxychlorides of divalent Cu, the gap in r²SCAN with a U missed measured ones by 0.4 eV on average, and was from 1.0 too narrow to 0.4 too wide.", "r²SCAN+U can choose the wrong magnetic order, or give one to a crystal that really has none.", "Where Cu is beyond divalent, the gap and the moments can be false: r²SCAN with a U gave both to LaCuO₃, whose films are paramagnetic metals (Wang et al., arXiv:2504.07369, 2025)."], "caution": "Some of these results are doubtful; see the notes after them.", "structure": {"cell": {"a": 3.948, "c": 7.764}, "sites": [["Ba", "1a", 0, 0, 0], ["La", "1a", 0, 0, 0.4819], ["Cu", "1b", 0.5, 0.5, 0.2537], ["Co", "1b", 0.5, 0.5, 0.7391], ["O", "1b", 0.5, 0.5, 0.9668], ["O", "2c", 0.5, 0, 0.276], ["O", "2c", 0.5, 0, 0.677]], "relaxed_in": "r²SCAN+U (U = 3 eV on Cu and 2.3 eV on Co)", "starting_structure": "a calculated one from the Open Quantum Materials Database"}, "values": {"neel_temperature_K": 435, "mean_field_temperature_K": 815, "curie_weiss_temperature_K": -858, "model_keeps_the_order": true, "magnon_bandwidth_meV": 453, "fastest_magnon_speed_km_per_s": 59, "slowest_magnon_speed_km_per_s": 6.4, "mean_spins_with_what_they_induce_μB": {"Cu": 0.65, "Co": 3.58}, "chief_couplings": [{"pair": "Cu–Co", "distance_Å": 3.77, "neighbours": 1, "spins": "opposed", "J_meV": 1.6}, {"pair": "Cu–Co", "distance_Å": 3.99, "neighbours": 1, "spins": "parallel", "J_meV": 11.7}, {"pair": "Cu–Cu", "distance_Å": 3.95, "neighbours": 4, "spins": "opposed", "J_meV": -19.5}, {"pair": "Cu–Cu", "distance_Å": 5.58, "neighbours": 4, "spins": "parallel", "J_meV": 6.0}, {"pair": "Cu–Cu", "distance_Å": 7.9, "neighbours": 4, "spins": "parallel", "J_meV": -5.6}, {"pair": "Co–Co", "distance_Å": 3.95, "neighbours": 4, "spins": "opposed", "J_meV": -54.1}, {"pair": "Co–Co", "distance_Å": 5.58, "neighbours": 4, "spins": "parallel", "J_meV": -2.2}]}, "ground_state": {"method": "r²SCAN+U", "program": "dft", "energy_above_hull_meV_per_atom": 0, "magnetic_order": "antiferromagnetic"}, "notes_on_the_results": {"notes": ["In this calculation it is an insulator, with a gap of 0.40 eV. That is judged on a k-mesh, between whose points so narrow a gap may close. The moment on O1 (0.34 μB) counts as induced, and not as a spin.", "All of one atom's couplings add up to: Cu +104, Co +221 meV. In such a sum each counts as positive where it favours this order. The model fades them out between 7 and 14 Å, and each sum is of the faded ones, though the chief couplings are given whole. In the model, parallel spins lie 154 meV per spin above this order, with the structure held.", "In the model this order is stable against every small turn, so no spiral, canting or other order lies lower.", "Near its ordering temperature its more weakly coupled spins have lost most of their order, which loosens the ties among the rest. So that temperature is from a second Monte Carlo, on a larger sample that is shaped for the stiffness left there. It is only an estimate, and may be the temperature at which the order spreads across one of that sample's layers. In one direction its order has next to no stiffness, since its layers or chains are hardly coupled or since couplings cancel, and a lone layer or chain of such spins never quite orders. So the Monte Carlo's figure is only an estimate: the temperature at which the order spreads across the finite sample that was simulated, or across one of its layers. Whether and where the real crystal orders would depend on its anisotropy and on quantum fluctuations, which are left out.", "The magnons are from linear spin-wave theory without anisotropy. The highest magnons lie above this calculation's gap of about 0.40 eV, though the theory assumes that they lie far below the electrons' own excitations. So their bandwidth may be far too high.", "With the same couplings, quantum spins that all had one S would have mean-field and Curie–Weiss temperatures (S + 1)/S times as large as these classical ones. But the model's moments differ in size, and if the real spins do too, no such factor holds."]}, "run_times": {"this_property": ["r²SCAN single point (18 atoms, 75 k-points, spin-polarised, light settings): 40 s on 4 vCPUs (AMD EPYC).", "r²SCAN single point with exchange couplings (18 atoms, 147 k-points, spin-polarised): 5.2 min on 16 vCPUs (AMD EPYC).", "UppASD, classical Heisenberg Monte Carlo temperature scan with the model's ground state and spin waves (4 spins and 364 couplings per cell, supercells of some thousands of spins): 46 s on 16 vCPUs (AMD EPYC).", "UppASD, classical Heisenberg Monte Carlo temperature scan on a larger sample (a supercell of some tens of thousands of spins): 4.2 min on 16 vCPUs (AMD EPYC).", "Together these used 2.8 vCPU-hours."]}}